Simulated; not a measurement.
{"formula": "B2P2N2Br4Cl6", "space_group": "Cmce", "property": "relaxed structure and formation energy", "method": {"name": "r²SCAN+rVV10", "program": "dft", "known_error": "On crystals of molecules or chains in our tests, it missed measured formation enthalpies by 0.07 eV per atom and volumes by 3% on average. Its competing phases and elements may have used any of our builds. Put on one zero, their energies agreed within 0.13 meV per atom in nine of ten, but about one magnetic run in fifty ended in another state."}, "notes": ["A learned potential took the relaxation's first steps, and DFT finished it. No distortion of lower symmetry was looked for, except any that an order of spins or orbitals brings, so the crystal may be unstable against one.", "The hull is built from a list of measured and predicted phases of these elements, in the same method. Most of those were relaxed by a learned potential and then loosely by DFT, which in a few left the potential's cell as it was.", "The cohesive energy is relative to free atoms, and not to free molecules.", "A label such as Cl1 counts that element's sites, in the structure's order.", "Our list of phases has no other structure of this formula, so none was compared.", "In a crystal of molecules, the gap in r²SCAN+rVV10 was typically 35 to 45% narrower than by G₀W₀ in our tests."], "values": {"formation_energy_eV_per_atom": -0.79, "energy_above_hull_meV_per_atom": 53, "cohesive_energy_eV_per_atom": 3.48, "band_gap_eV": 3.57, "gap_is_direct": false, "least_direct_gap_eV": 3.63, "density_g_per_cm3": 2.71, "volume_Å3_per_atom": 24.67, "magnetic_order": "none", "dimensions_of_bonding": 0, "is_polar": false, "nearest_neighbours_Å": {"B–N": 1.54, "P–N": 1.56, "P–Cl": 1.97, "B–Br": 2.02}, "neighbours": {"B": "2 N at 1.54 Å (90° apart) and 2 Br at 2.02 Å", "P": "1 N at 1.56 Å and 3 Cl (2 at 1.97 and 1 at 1.99 Å)", "N": "2 B at 1.54 Å and 1 P at 1.56 Å", "Br": "1 B at 2.02 Å", "Cl1": "1 P at 1.99 Å", "Cl2": "1 P at 1.97 Å"}, "lowest_mixture_of_other_formulas": [{"formula": "(BCl4)(PCl4)", "space_group": "Pbcm", "share_of_atoms": 0.375, "formation_energy_eV_per_atom": -0.999, "structure_is_by_analogy": true}, {"formula": "PBr5", "space_group": "Pbcm", "share_of_atoms": 0.3, "formation_energy_eV_per_atom": -0.347, "structure_is_from": "the Materials Project"}, {"formula": "BN", "space_group": "P6_3/mmc", "share_of_atoms": 0.175, "formation_energy_eV_per_atom": -1.409, "structure_is_from": "the Materials Project"}, {"formula": "PNCl2", "space_group": "P4_1", "share_of_atoms": 0.15, "formation_energy_eV_per_atom": -0.78, "structure_is_from": "our own calculations"}], "energy_above_that_mixture_meV_per_atom": 53}, "measured": ["Measured at an unlisted temperature: a = 13.349 Å, b = 11.896 Å and c = 10.264 Å (Zeitschrift für anorganische und allgemeine Chemie, 2002; COD 1510783). The relaxed volume is 3.1% smaller. In the measured cell, the relaxed fractional coordinates put every atom within 0.09 Å of its measured place.", "Measured on (Br2BNPCl3)2 (orthorhombic): density 2.624 g/cm³ (X-ray density)."], "structure": {"cell": {"a": 13.199, "b": 11.894, "c": 10.058}, "sites": [["B", "8d", 0.0823, 0, 0], ["P", "8f", 0, 0.0018, 0.2618], ["N", "8f", 0, 0.0156, 0.1071], ["Br", "16g", 0.17, 0.1373, 0.9714], ["Cl", "8f", 0, 0.1544, 0.667], ["Cl", "16g", 0.1215, 0.0726, 0.3388]], "relaxed_in": "r²SCAN+rVV10", "before_relaxation": {"source": "a measured one from the Crystallography Open Database", "space_group": "Cmce", "cell": {"a": 13.349, "b": 11.896, "c": 10.264}, "sites": [["B", "8d", 0.0823, 0, 0], ["P", "8f", 0, 0.0009, 0.2566], ["N", "8f", 0, 0.0123, 0.1061], ["Br", "16g", 0.1673, 0.1355, 0.9782], ["Cl", "8f", 0, 0.152, 0.6714], ["Cl", "16g", 0.1187, 0.0722, 0.3327]]}}, "notes_on_the_results": {"notes": ["Through its 2 N and 2 Br, B shares an edge with 1 B, and corners with 2 P. Through its 1 N and 3 Cl, P shares corners with 2 B.", "The strongest bonds, judged by their lengths, form separate B₂P₂N₂Br₄Cl₆ groups, and the shortest contact between those is Br–Cl at 3.44 Å.", "The formation energy is relative to α-rhombohedral B, black P (measured enthalpies usually start from red P or else from white P, which lies higher), N₂ molecules, solid Br₂ and Cl₂ molecules.", "The relaxed crystal is itself among the listed phases, one from the Materials Project, and the Materials Project or the COD lists a sample in its space group.", "No moments survive from a start with parallel spins.", "The band gap is indirect, from Γ to a point near k = (1, 0, 0.33). The least direct gap lies at Γ. Here k is in the reciprocal axes of the conventional cell."]}, "run_times": {"relaxation_and_ground_state": ["The learned potential PET-MAD, first guess at the structure, which DFT may not use (32 atoms): 11 s on 4 vCPUs (AMD EPYC).", "r²SCAN+rVV10 single point (32 atoms, 16 k-points, spin-polarised): 10 s on 16 vCPUs (AMD EPYC).", "r²SCAN+rVV10 relaxation, 2 runs (32 atoms): 12 s (16 k-points, 8 steps) and 17 s (60 k-points, 2 steps) on 16 vCPUs (AMD EPYC).", "r²SCAN+rVV10 single point with band energies, 2 runs (32 atoms, 16 k-points): 15 s (bands at 40 k-points) and 16 s (bands at 11 k-points) on 16 vCPUs.", "Together these used 19 vCPU-minutes."]}}